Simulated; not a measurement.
{"formula": "Mn2UPuO8", "space_group": "Cmmm", "property": "magnetic ordering temperature, exchange couplings and magnons", "method": {"name": "r²SCAN linear response, with a classical Monte Carlo", "program": "The DFT code and UppASD 6.0.2", "known_error": "For each of ten metals of 3d elements in our tests, it gave too high an ordering temperature, by a factor of up to two, and for SrFeO₃ by four."}, "notes": ["These values belong to the calculated collinear order, which may well not be the real one, and another order would have others.", "The spins are turned slightly, with all the electrons free to relax, and the energy is mapped on E = −Σ J e·e over pairs of unit vectors, so a positive J favours parallel spins.", "The response is on a k-mesh of 576 points, with 132 empty bands and a smearing of 0.1 eV.", "The response leaves out the U with which the crystal was relaxed.", "The Curie–Weiss temperature is much rougher than an ordering temperature, and can have the wrong sign where couplings compete.", "An element's sites are numbered as they come in the structure.", "The remaining notes are on the crystal's structure and ground state.", "r²SCAN+U can choose the wrong magnetic order, or give one to a crystal that really has none."], "caution": "Some of these results are doubtful; see the notes after them.", "structure": {"cell": {"a": 6.61, "b": 6.533, "c": 7.026}, "sites": [["Mn", "4k", 0, 0, 0.2497], ["U", "2b", 0.5, 0, 0], ["Pu", "2c", 0.5, 0, 0.5], ["O", "4g", 0.2002, 0, 0], ["O", "4h", 0.1986, 0, 0.5], ["O", "8n", 0, 0.2976, 0.2404]], "relaxed_in": "r²SCAN+U (U = 1.7 eV on Mn, 1 eV on uranium and 1 eV on Pu)", "starting_structure": "a calculated one from the Alexandria database"}, "values": {"curie_temperature_K": null}, "ground_state": {"method": "r²SCAN+U", "program": "dft", "energy_above_hull_meV_per_atom": 105, "magnetic_order": "ferromagnetic", "kind_of_order_is_decided_in_this_method": false}, "notes_on_the_results": {"notes": ["Because of the f moments of Pu, none of the figures below is given as a value.", "An oxide or a halide without a gap is often a false metal, whose couplings can be far from the real crystal's.", "In this calculation it is a metal. Its spins are Mn 4.35 and Pu 3.27 μB, with what they induce around them. The moments on U (0.24 μB) and O2 (0.14 μB) count as induced, and not as spins. Spin–orbit coupling is left out, and the functional describes the f moments of Pu badly, so what follows may be far from the truth.", "The chief couplings in meV, each with the first atom's number of such neighbours: Mn–Mn +21.2 (1 at 3.51 Å), +14.2 (1 at 3.51 Å), +0.5 (4 at 4.65 Å), +1.3 (4 at 5.83 Å), −0.1 (4 at 5.83 Å), +1.7 (2 at 6.53 Å); Mn–Pu +10.7 (2 at 3.71 Å), +30.6 (2 at 3.74 Å). They are chosen by strength, number and nearness, and the strongest left out is Pu–Pu −1.6 (2 at 6.61 Å).", "All of one atom's couplings add up to: Mn +133, Pu +166 meV. The model fades them out between 7 and 14 Å, and each sum is of the faded ones, though the chief couplings are given whole.", "In the model this order is stable against every small turn, so no spiral, canting or other order lies lower.", "In a classical Monte Carlo (UppASD) it orders at 397 K, against 561 K in mean field. The Curie–Weiss temperature is +528 K.", "Magnons, by UppASD's linear spin-wave theory without anisotropy: their band is 148 meV wide, and the stiffness D of ħω = Dq² is 174 meV Å², the geometric mean of three principal values that run from 130 to 240. That is an exchange stiffness A of 5.5 pJ/m. The higher magnons would be broadened by the electrons' spin flips.", "The remaining notes are on the crystal's structure and ground state.", "The ground state's moments on plutonium are the spins alone, without the orbital moments that spin–orbit coupling brings. The real moments on plutonium, and their order, may be quite different, or they may vanish.", "An order of the f orbitals strains the crystal by up to 0.4% and shifts atoms by up to 0.01 Å, which is averaged out in the structure that is given.", "The crystal comes out as a metal with its U, which suits insulators: a U favours moments, and an order of charges or orbitals that would open a gap can be missed."]}, "run_times": {"this_property": ["r²SCAN single point (12 atoms, 96 k-points, spin-polarised, light settings): 15 s on 4 vCPUs (AMD EPYC).", "r²SCAN single point with exchange couplings (12 atoms, 576 k-points, spin-polarised): 63 min on 16 vCPUs (Intel Xeon).", "UppASD, classical Heisenberg Monte Carlo temperature scan with the model's ground state and spin waves (3 spins and 325 couplings per cell, supercells of some thousands of spins): 26 s on 16 vCPUs (AMD EPYC).", "Together these used 17 vCPU-hours."]}}